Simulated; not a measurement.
{"formula": "BaGeO2S", "space_group": "Cmcm", "property": "refractive index and optical absorption", "method": {"name": "r²SCAN by independent particles, moved to HSE06's gap, without excitons, local fields, phonons or spin–orbit coupling", "program": "dft", "known_error": "In our tests on 54 crystals with direct gaps over 1.2 eV, it missed the refractive index measured below the gap by 3% on average, while Abbe numbers were about a quarter too high, and absorption near the edge was often only half the measured."}, "notes": ["The remaining notes are on the crystal's structure and ground state.", "The gap in r²SCAN is typically 20 to 30% too narrow, by our tests."], "values": {"refractive_index_at_long_wavelengths": 1.92, "electronic_permittivity": 3.69, "refractive_index_at_589_nm": 1.96, "refractive_index_at_589_nm_by_polarisation": {"along a": 1.96, "along b": 1.98, "along c": 1.95}, "birefringence_at_long_wavelengths": 0.029, "birefringence_at_589_nm": 0.035, "abbe_number": 31, "onset_of_direct_absorption_at_1_per_μm_eV": 4.37, "onset_above_band_gap_eV": 0.18, "onset_of_direct_absorption_at_10_per_μm_eV": 5.59, "direct_absorption_at_589_nm_per_μm": 0, "efficiency_of_an_ideal_solar_cell_0.5_μm_thick_by_direct_absorption_percent": 0.0}, "structure": {"cell": {"a": 6.203, "b": 12.258, "c": 5.311}, "sites": [["Ba", "4c", 0, 0.1393, 0.25], ["Ge", "4c", 0, 0.5364, 0.25], ["O", "8e", 0.3003, 0, 0], ["S", "4c", 0, 0.7179, 0.25]], "relaxed_in": "r²SCAN", "starting_structure": "a calculated one from the Alexandria database"}, "ground_state": {"method": "r²SCAN", "program": "dft", "energy_above_hull_meV_per_atom": 74, "magnetic_order": "none"}, "notes_on_the_results": {"notes": ["Every transition is moved up by 0.79 eV, which makes the least direct gap 4.19 eV, as in HSE06. That is also its band gap.", "The transition across r²SCAN's least direct gap, at Γ, is weak: its Kane energy 2|p|²/m is 0.77 eV, as a mean over polarisations (0.00 along a, 0.00 along b and 2.3 along c). The first transition at that point whose mean Kane energy is 1 eV or more lies 1.00 eV higher.", "Some polarisation reaches 1 per μm at 4.23 eV, and at 4.89 eV all of them do, a spread of 0.66 eV. By axis, it is first reached at 4.78 eV along a, 4.89 eV along b and 4.23 eV along c.", "Up to 11 eV, the mean ε₂, smoothed by 0.1 eV, has a peak of 5.7 at 7.8 eV.", "The onsets share the error of HSE06's gap. In our tests on crystals other than halides to which it gave 4 to 6 eV, HSE06 missed 14 measured band gaps by 0.4 eV on average, nearly always too narrow, and 28 edges of absorption by as much, either way."]}, "run_times": {"this_property": ["HSE06 single point with band energies (10 atoms, 36 k-points, bands at 4 k-points): 11 s on 16 vCPUs (AMD EPYC).", "r²SCAN single point with independent-particle optics (10 atoms, 96 k-points, 48-point k-mesh for the optics, 92 bands, k·p interpolation between the k-points): 32 s on 4 vCPUs (AMD EPYC).", "r²SCAN single point with independent-particle optics (10 atoms, 96 k-points, 1 k-point for the optics, 29 empty bands): 11 s on 4 vCPUs (AMD EPYC).", "Together these used 5.8 vCPU-minutes."]}}